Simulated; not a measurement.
{"formula": "Mg4Ir2B3", "space_group": "C2/m", "property": "Bader charges", "method": {"name": "r²SCAN, with Bader's analysis of the density", "program": "our DFT code", "known_error": "In our tests on over 100 crystals, our DFT code's and VASP's mean charges of an element differed by 0.01 e in the median, and by about 0.3 e at most, in perchlorates, where our DFT code's match a calculation with all the electrons."}, "notes": ["Sites are numbered by element in the order of the structure's list, and are given only where an element's atoms differ by 0.05 e or more.", "A Bader charge is not an oxidation state: in a salt it's usually smaller, and in an alloy it also counts how the atoms share the space.", "Our own script averages the atoms' charges, and gives any maximum of the density on a bond between two like atoms of a non-metal or metalloid to those atoms.", "Electrons between the atoms, as in an electride, count as an atom's unless the density has a maximum there.", "The values leave out spin–orbit coupling."], "structure": {"cell": {"a": 8.582, "b": 4.818, "c": 6.863, "beta": 115.49}, "sites": [["Mg", "4i", 0.3029, 0, 0.1417], ["Mg", "4i", 0.3066, 0, 0.6565], ["Ir", "4i", 0.0144, 0, 0.7186], ["B", "2a", 0, 0, 0], ["B", "4h", 0, 0.3246, 0.5]], "relaxed_in": "r²SCAN", "starting_structure": "a calculated one from the Alexandria database"}, "values": {"mean_charges_e": {"Mg": 1.6, "Ir": -2.36, "B": -0.56}, "charges_of_unlike_sites_e": {"B1": -0.4, "B2": -0.64}, "mean_basin_volumes_Å3": {"Mg": 6.1, "Ir": 32.8, "B": 12.7}}, "ground_state": {"method": "r²SCAN", "program": "our DFT code", "energy_above_hull_meV_per_atom": 0, "magnetic_order": "none"}, "run_times": {"this_property": ["Our DFT code, r²SCAN single point with Bader charges (9 atoms, 700 k-points): 14 s on 16 vCPUs (AMD EPYC)."]}}